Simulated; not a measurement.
{"formula": "Cs2RbBr3", "space_group": "Immm", "property": "refractive index and optical absorption", "method": {"name": "r²SCAN+rVV10 by independent particles, moved to HSE06's gap, without excitons, local fields, phonons or spin–orbit coupling", "program": "dft", "known_error": "In our tests on 54 crystals with direct gaps over 1.2 eV, it missed the refractive index measured below the gap by 3% on average, while Abbe numbers were about a quarter too high, and absorption near the edge was often only half the measured."}, "notes": ["The onsets rest on HSE06's gap, which is too narrow in such halides, and leave out excitons, which lower a real edge and so take back part of that error. In our tests on five, that gap lay from 1.5 eV under the measured edge of absorption to 0.3 above it.", "The remaining notes are on the crystal's structure and ground state.", "The gap of a halide in r²SCAN+rVV10 is typically 25 to 35% too narrow, by our tests."], "caution": "Some of these results are doubtful; see the notes after them.", "structure": {"cell": {"a": 4.997, "b": 7.113, "c": 15.108}, "sites": [["Cs", "4i", 0, 0, 0.331], ["Rb", "2a", 0, 0, 0], ["Br", "2d", 0.5, 0, 0.5], ["Br", "4j", 0.5, 0, 0.1569]], "relaxed_in": "r²SCAN+rVV10", "starting_structure": "a calculated one from the Alexandria database"}, "values": {"refractive_index_at_long_wavelengths": 1.61, "electronic_permittivity": 2.61, "refractive_index_at_589_nm": 1.64, "birefringence_at_long_wavelengths": 0.001, "birefringence_at_589_nm": 0.001, "abbe_number": 38, "onset_of_direct_absorption_at_1_per_μm_eV": 5.55, "onset_above_band_gap_eV": 0.02, "onset_of_direct_absorption_at_10_per_μm_eV": 6.22, "direct_absorption_at_589_nm_per_μm": 0, "efficiency_of_an_ideal_solar_cell_0.5_μm_thick_by_direct_absorption_percent": 0.0}, "ground_state": {"method": "r²SCAN+rVV10", "program": "dft", "energy_above_hull_meV_per_atom": 34, "magnetic_order": "none"}, "notes_on_the_results": {"notes": ["Every transition is moved up by 0.69 eV, which makes the least direct gap 5.53 eV, as in HSE06. That is also its band gap.", "The transition across r²SCAN+rVV10's least direct gap, at Γ, is allowed: its Kane energy 2|p|²/m is 6.31 eV, as a mean over polarisations (5.9 along a, 6.5 along b and 6.5 along c). That is summed over the 3 transitions within about 0.03 eV of the lowest.", "The polarisations' onsets lie close together: their spread, from where one reaches 1 per μm to where all do, is 0.01 eV.", "Up to 13 eV, the mean ε₂, smoothed by 0.1 eV, has peaks of 3.4 at 8.1 eV and 3.6 at 10.1 eV.", "Spin–orbit coupling, which is left out, narrows the least direct gap by 0.18 eV, and may move the onsets by as much."]}, "run_times": {"this_property": ["HSE06 single point with band energies (6 atoms, 32 k-points, bands at 3 k-points): 12 s on 16 vCPUs (Intel Xeon).", "r²SCAN+rVV10 single point with independent-particle optics (6 atoms, 64 k-points, 32-point k-mesh for the optics, 69 bands, k·p interpolation between the k-points): 30 s on 4 vCPUs (Intel Xeon).", "r²SCAN+rVV10 single point with independent-particle optics (6 atoms, 64 k-points, 1 k-point for the optics, 24 empty bands): 24 s on 4 vCPUs (Intel Xeon).", "Together these used 6.8 vCPU-minutes."]}}